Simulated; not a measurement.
{"formula": "Ba2PtAuIn4", "space_group": "Amm2", "property": "orbital make-up of the electronic states", "method": {"name": "r²SCAN, with Löwdin's projections of the states", "program": "our DFT code", "known_error": "In our tests on 61 crystals, our DFT code and VASP agreed within 0.05 eV on a centre and 1 point on a share nine times in ten, but another choice of orbitals often changes a share by 10 to 60% of itself, and typically moves a centre by 0.1 eV, or by 0.3 for an early metal's d and 0.7 for a metal's p."}, "notes": ["Our DFT code projects the states on free atoms' orbitals, made orthogonal by Löwdin's method, and our own script averages over energy, so counts and shares are approximate.", "A shell's centre is the mean energy of the middle 80% of its filled states, over all its element's atoms, and its marks are the means around their 10% and 90% points. Its count includes its share of the bonds, so a formally empty shell has one too.", "Energies are from the Fermi level, and states are counted down to −12 eV, or −17 for Ba 5p, In 5s and In 5p. A shell may have gaps between its marks, so its centre is a mean and needn't be a level. Weight in a distant band can pull a mark far out, and the centre too.", "Densities of states are of both spins, and are converged to about 5%, except beside narrow peaks and in dips. Those at the Fermi level are averaged over about 0.1 eV, so beside a steep edge they take in its tail.", "The rest of the states lies in shells that aren't named, such as most elements' outer s, or in no orbital, as between the atoms. Most metals' empty p shells aren't projected on, so their neighbours' counts and shares take in part of that weight.", "The empty d shell of Ba is projected on for the shares, and not for the counts.", "The d shell of Ba is wide enough to take in part of the neighbours' states, so its weight at the Fermi level can be too high."], "values": {"filled_shells": {"Ba 5p": {"electrons_per_atom": 6.0, "centre_eV": -14.0, "lower_mark_eV": -14.3, "upper_mark_eV": -13.7}, "Pt 5d": {"electrons_per_atom": 9.1, "centre_eV": -3.12, "lower_mark_eV": -4.3, "upper_mark_eV": -1.9}, "Au 5d": {"electrons_per_atom": 9.6, "centre_eV": -4.96, "lower_mark_eV": -5.9, "upper_mark_eV": -4.0}, "In 5s": {"electrons_per_atom": 1.4, "centre_eV": -5.35, "lower_mark_eV": -8.0, "upper_mark_eV": -1.5}, "In 5p": {"electrons_per_atom": 2.4, "centre_eV": -2.61, "lower_mark_eV": -7.3, "upper_mark_eV": -0.3}}, "states_at_the_fermi_level_per_eV_per_atom": 0.52, "mean_states_per_eV_per_atom_in_ranges_from_the_fermi_level": {"−1.5 to 0 eV": 0.48, "−0.3 to 0 eV": 0.53, "0 to 0.3 eV": 0.49, "0 to 1.5 eV": 0.42}, "shares_at_the_fermi_level_percent": {"In 5p": 51, "Ba 5d": 26, "In 5s": 7, "Pt 5d": 6, "Au 5d": 2, "the rest": 8}, "states_at_the_fermi_level_per_eV_per_atom_of_its_element": {"Ba 5d": 0.53, "Pt 5d": 0.25, "Au 5d": 0.086, "In 5s": 0.072, "In 5p": 0.53}}, "structure": {"cell": {"a": 8.029, "b": 4.546, "c": 12.268}, "sites": [["Ba", "2a", 0, 0, 0], ["Ba", "2b", 0.5, 0, 0.0988], ["Pt", "2a", 0, 0, 0.2731], ["Au", "2b", 0.5, 0, 0.8208], ["In", "4c", 0.1881, 0, 0.7142], ["In", "4c", 0.3015, 0, 0.385]], "relaxed_in": "r²SCAN", "starting_structure": "a calculated one from the Open Quantum Materials Database"}, "ground_state": {"method": "r²SCAN", "program": "our DFT code", "energy_above_hull_meV_per_atom": 18, "magnetic_order": "none"}, "notes_on_the_results": {"notes": ["Within 1.5 eV of the Fermi level the density of states, per eV and atom and averaged over about 0.1 eV, is highest (0.57) at −1.05 eV. Within 1.5 eV of the Fermi level it is lowest (0.31) at −1.45 eV.", "These states are calculated without spin–orbit coupling, which would split Au 5d, Ba 5p, In 5p and Pt 5d."]}, "run_times": {"this_property": ["Our DFT code, r²SCAN single point with density of states, 2 runs (8 atoms, 320 k-points, 2,048-point k-mesh for the density of states): 63 to 66 s each on 16 vCPUs (AMD EPYC).", "Of these, the runs added for the analysis of the shells (methods run: r²SCAN) used 18 vCPU-minutes.", "Of these, the runs added for the analysis of the Fermi level (methods run: r²SCAN) used 17 vCPU-minutes.", "A calculation may also rest on runs that weren't added for it."]}}